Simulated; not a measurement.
{"formula": "YAgIn2", "space_group": "I4/mmm", "property": "orbital make-up of the electronic states", "method": {"name": "r²SCAN, with Löwdin's projections of the states", "program": "our DFT code", "known_error": "In our tests on 61 crystals, our DFT code and VASP agreed within 0.05 eV on a centre and 1 point on a share nine times in ten, but another choice of orbitals often changes a share by 10 to 60% of itself, and typically moves a centre by 0.1 eV, or by 0.3 for an early metal's d and 0.7 for a metal's p."}, "notes": ["Our DFT code projects the states on free atoms' orbitals, made orthogonal by Löwdin's method, and our own script averages over energy, so counts and shares are approximate.", "A shell's centre is the mean energy of the middle 80% of its filled states, over all its element's atoms, and its marks are the means around their 10% and 90% points. Its count includes its share of the bonds, so a formally empty shell has one too.", "Energies are from the Fermi level, and states are counted down to −12 eV, or −17 for Y 4d, In 5s and In 5p. A shell may have gaps between its marks, so its centre is a mean and needn't be a level. Weight in a distant band can pull a mark far out, and the centre too.", "Densities of states are of both spins, and are converged to about 5%, except beside narrow peaks and in dips. Those at the Fermi level are averaged over about 0.1 eV, so beside a steep edge they take in its tail.", "The rest of the states lies in shells that aren't named, such as most elements' outer s, or in no orbital, as between the atoms. Most metals' empty p shells aren't projected on, so their neighbours' counts and shares take in part of that weight.", "The d shell of Y is wide enough to take in part of the neighbours' states, so its weight in the filled states and at the Fermi level can be too high.", "These states are calculated without spin–orbit coupling, which would split In 5p."], "structure": {"cell": {"a": 4.686, "c": 16.754}, "sites": [["Y", "4e", 0, 0, 0.1297], ["Ag", "4d", 0, 0.5, 0.25], ["In", "4c", 0, 0.5, 0], ["In", "4e", 0, 0, 0.3541]], "relaxed_in": "r²SCAN", "starting_structure": "a calculated one from the Alexandria database"}, "values": {"filled_shells": {"Y 4d": {"electrons_per_atom": 2.3, "centre_eV": -2.18, "lower_mark_eV": -5.9, "upper_mark_eV": -0.4}, "Ag 4d": {"electrons_per_atom": 9.7, "centre_eV": -5.26, "lower_mark_eV": -5.9, "upper_mark_eV": -4.5}, "In 5s": {"electrons_per_atom": 1.2, "centre_eV": -5.56, "lower_mark_eV": -8.0, "upper_mark_eV": -2.0}, "In 5p": {"electrons_per_atom": 2.1, "centre_eV": -2.73, "lower_mark_eV": -6.6, "upper_mark_eV": -0.6}}, "states_at_the_fermi_level_per_eV_per_atom": 0.31, "mean_states_per_eV_per_atom_in_ranges_from_the_fermi_level": {"−1.5 to 0 eV": 0.5, "−0.3 to 0 eV": 0.34, "0 to 0.3 eV": 0.31, "0 to 1.5 eV": 0.36}, "shares_at_the_fermi_level_percent": {"In 5p": 40, "Y 4d": 37, "In 5s": 11, "Ag 4d": 3, "the rest": 8}, "states_at_the_fermi_level_per_eV_per_atom_of_its_element": {"Y 4d": 0.47, "Ag 4d": 0.04, "In 5s": 0.068, "In 5p": 0.25}}, "ground_state": {"method": "r²SCAN", "program": "our DFT code", "energy_above_hull_meV_per_atom": 2, "magnetic_order": "none"}, "notes_on_the_results": {"notes": ["Within 1.5 eV of the Fermi level the density of states, per eV and atom and averaged over about 0.1 eV, is highest (0.59) at −0.95 eV. Within 1.5 eV of the Fermi level it is lowest (0.30) at +0.30 eV."]}, "run_times": {"this_property": ["Our DFT code, r²SCAN single point with density of states (8 atoms, 8×8×8 k-mesh, 15×15×15 k-mesh for the density of states): 18 s on 16 vCPUs (AMD EPYC)."]}}